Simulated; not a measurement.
{"formula": "SbAs3Se6", "space_group": "P2_1/m", "property": "vacancy", "of": {"defect": "Se vacancy", "charge": 0}, "method": {"name": "r²SCAN+rVV10 supercell, relaxed in a fixed cell", "program": "dft", "known_error": "In 25 pure metals the vacancy's energy was 0.3 eV from the measured one on average and up to 1.1 eV off, and five vacancies other than O's in compounds with a gap were 0.2 to 1.1 eV too low; no alloy or metallic compound was checked, and of magnetic compounds only two oxides, whose O vacancies were 0.3 and 0.9 eV too high."}, "notes": ["Only the neutral defect was calculated, though in a crystal with a gap a charged one may cost less.", "An element's sites are numbered in the order in which the structure lists them.", "The values leave out spin–orbit coupling.", "The remaining notes are on the crystal's structure and ground state.", "Without spin–orbit coupling, a narrow gap in r²SCAN+rVV10 of a compound of Sb, Te, Hg or Tl can be too wide as well as too narrow."], "values": {"formation_energy_with_its_atom_put_in_its_element_eV": null, "element_as": null, "change_of_net_moment_muB": null}, "structure": {"cell": {"a": 11.642, "b": 3.809, "c": 12.126, "beta": 107.32}, "sites": [["Sb", "2e", 0.1679, 0.25, 0.4781], ["As", "2e", 0.3645, 0.25, 0.947], ["As", "2e", 0.5882, 0.25, 0.6299], ["As", "2e", 0.9143, 0.25, 0.1488], ["Se", "2e", 0.14, 0.25, 0.9928], ["Se", "2e", 0.2532, 0.25, 0.2959], ["Se", "2e", 0.5602, 0.25, 0.8944], ["Se", "2e", 0.6041, 0.25, 0.437], ["Se", "2e", 0.7385, 0.25, 0.2149], ["Se", "2e", 0.984, 0.25, 0.6312]], "relaxed_in": "r²SCAN+rVV10", "starting_structure": "a calculated one from the Alexandria database"}, "ground_state": {"method": "r²SCAN+rVV10", "program": "dft", "energy_above_hull_meV_per_atom": 27, "magnetic_order": "none"}, "notes_on_the_results": {"notes": ["Its energy isn't settled. One Sb lies 8.5 Å away, about as far as the supercell reaches, yet its bond to one Se, which is 5.5 Å from the defect, goes from 3.19 to 3.55 Å. So the distortion may be that of the defect and its copies together, and a lone one's may differ. In a supercell of 60 atoms that repeats every 11.4 Å, the calculation gave 1.13 eV for the vacancy on Se2, against trigonal Se (space group P3_121). A lone vacancy's energy in this crystal may be very different, so nothing here counts as a value. A learned potential (PET-OMat) gave DFT its first guess."]}, "run_times": {"this_property": ["The learned potential PET-OMat, relaxations of a supercell with a vacancy (59 atoms, 6 defect positions): 75 s on 16 vCPUs (AMD EPYC).", "r²SCAN+rVV10 relaxation in a fixed cell, 4 runs (6 k-points): from 60 s (59 atoms, 9 steps) to 85 s (59 atoms, 10 steps) on 16 vCPUs, summing to 4.6 min.", "r²SCAN+rVV10 relaxation in a fixed cell, 11 runs (59 atoms, 6 k-points): from 1.8 min to 5.8 min (both of those: 10 steps) on 4 vCPUs, summing to 42 min.", "r²SCAN+rVV10 single point, 9 runs: from 41 s to 2.1 min (both of those: 59 atoms, 6 k-points, spin-polarised) on 16 vCPUs, summing to 9.2 min.", "r²SCAN+rVV10 single point, 8 runs (59 atoms, 6 k-points, spin-polarised): 5 s each on one H100 GPU, summing to 40 s.", "r²SCAN+rVV10 single point, 21 runs: from 16 s (20 atoms, 18 k-points) to 11 min (59 atoms, 6 k-points, spin-polarised) on 4 vCPUs, summing to 59 min.", "Together these used 11 vCPU-hours and 40 s of an H100.", "Its runs, timed or not, include those on the perfect crystal, but not any shared ones behind its element's energy."]}}